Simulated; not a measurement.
{"formula": "Sr3Mg2Ga9", "space_group": "Immm", "property": "orbital make-up of the electronic states", "method": {"name": "r²SCAN, with Löwdin's projections of the states", "program": "our DFT code", "known_error": "In our tests on 61 crystals, our DFT code and VASP agreed within 0.05 eV on a centre and 1 point on a share nine times in ten, but another choice of orbitals often changes a share by 10 to 60% of itself, and typically moves a centre by 0.1 eV, or by 0.3 for an early metal's d and 0.7 for a metal's p."}, "notes": ["Our DFT code projects the states on free atoms' orbitals, made orthogonal by Löwdin's method, and our own script averages over energy, so counts and shares are approximate.", "A shell's centre is the mean energy of the middle 80% of its filled states, over all its element's atoms, and its marks are the means around their 10% and 90% points. Its count includes its share of the bonds, so a formally empty shell has one too.", "Energies are from the Fermi level, and states are counted down to −17 eV. A shell may have gaps between its marks, so its centre is a mean and needn't be a level. Weight in a distant band can pull a mark far out, and the centre too.", "Densities of states are of both spins, and are converged to about 5%, except beside narrow peaks and in dips. Those at the Fermi level are averaged over about 0.1 eV, so beside a steep edge they take in its tail.", "The rest of the states lies in shells that aren't named, such as most elements' outer s, or in no orbital, as between the atoms. Most metals' empty p shells aren't projected on, so their neighbours' counts and shares take in part of that weight.", "The empty d shell of Sr is projected on for the shares, and not for the counts.", "The d shell of Sr is wide enough to take in part of the neighbours' states, so its weight at the Fermi level can be too high."], "values": {"filled_shells": {"Ga 4s": {"electrons_per_atom": 1.2, "centre_eV": -6.44, "lower_mark_eV": -9.2, "upper_mark_eV": -2.4}, "Ga 4p": {"electrons_per_atom": 2.5, "centre_eV": -2.9, "lower_mark_eV": -7.2, "upper_mark_eV": -0.7}}, "states_at_the_fermi_level_per_eV_per_atom": 0.33, "mean_states_per_eV_per_atom_in_ranges_from_the_fermi_level": {"−1.5 to 0 eV": 0.35, "−0.3 to 0 eV": 0.31, "0 to 0.3 eV": 0.31, "0 to 1.5 eV": 0.35}, "shares_at_the_fermi_level_percent": {"Ga 4p": 54, "Sr 4d": 24, "Ga 4s": 14, "the rest": 8}, "states_at_the_fermi_level_per_eV_per_atom_of_its_element": {"Sr 4d": 0.37, "Ga 4s": 0.071, "Ga 4p": 0.28}}, "structure": {"cell": {"a": 4.457, "b": 9.877, "c": 13.726}, "sites": [["Sr", "2a", 0, 0, 0], ["Sr", "4i", 0, 0, 0.3026], ["Mg", "4h", 0, 0.1934, 0.5], ["Ga", "2d", 0.5, 0, 0.5], ["Ga", "8l", 0, 0.2742, 0.1484], ["Ga", "8l", 0, 0.3661, 0.3364]], "relaxed_in": "r²SCAN", "starting_structure": "a calculated one from the Alexandria database"}, "ground_state": {"method": "r²SCAN", "program": "our DFT code", "energy_above_hull_meV_per_atom": 48, "magnetic_order": "none"}, "notes_on_the_results": {"notes": ["Within 1.5 eV of the Fermi level the density of states, per eV and atom and averaged over about 0.1 eV, is highest (0.51) at −1.35 eV. Within 1.5 eV of the Fermi level it is lowest (0.27) at −0.70 eV."]}, "run_times": {"this_property": ["Our DFT code, r²SCAN single point with density of states, 2 runs (14 atoms, 9×9×9 k-mesh, 16×16×16 k-mesh for the density of states): 1.8 to 1.9 min each on 16 vCPUs (AMD EPYC).", "Of these, the runs added for the analysis of the shells (methods run: r²SCAN) used 28 vCPU-minutes.", "Of these, the runs added for the analysis of the Fermi level (methods run: r²SCAN) used 30 vCPU-minutes.", "A calculation may also rest on runs that weren't added for it."]}}